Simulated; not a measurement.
{"formula": "C9H10O4", "space_group": "P1", "property": "effective masses", "method": {"name": "r²SCAN+rVV10 without spin–orbit coupling or phonons, as the bare bands' conductivity masses, averaged over each edge's carriers at 300 K", "program": "The DFT code and BoltzTraP2 26.3.1"}, "notes": ["A carrier's mass is the harmonic mean over directions.", "The distance to the next band is the least at one k-point, among the states within 0.1 eV of the edge.", "Values are capped at 50 mₑ. A heavier mass is only rough, and the interpolation's noise can make it far too light.", "Coordinates of k are in the reciprocal axes of the conventional cell.", "The remaining notes are on the crystal's structure and ground state.", "In a crystal of molecules, the gap in r²SCAN+rVV10 was typically 35 to 45% narrower than by G₀W₀ in our tests."], "values": {"electron_mass_mₑ": 3.5, "electron_masses_by_direction_mₑ": {"at 27° from a": 2.0, "at 24° from [1−1−1]": 4.8, "at 7° from [11−1]": 6.0}, "electron_density_of_states_mass_mₑ": 3.3, "effective_density_of_conduction_states_at_300_K_per_cm3": 1.5e+20, "conduction_bottom_at": "zone-boundary point k = (0, 0.5, 0.5)", "distance_to_the_next_conduction_band_eV": 0.77, "hole_mass_mₑ": 4.7, "hole_masses_by_direction_mₑ": {"along a": 1.7, "at 14° from [011]": 31, "at 22° from the normal to the ac plane": "over 50"}, "hole_density_of_states_mass_mₑ": 7.6, "effective_density_of_valence_states_at_300_K_per_cm3": 5.2e+20, "valence_top_at": "zone-boundary point k = (0.5, 0, 0.5)", "distance_to_the_next_valence_band_eV": 0.97}, "structure": {"cell": {"a": 4.242, "b": 5.537, "c": 8.645, "alpha": 80.73, "beta": 79.02, "gamma": 84.37}, "sites": [["C", "1a", 0, 0, 0], ["C", "1a", 0.0336, 0.2021, 0.222], ["C", "1a", 0.1836, 0.7964, 0.0626], ["C", "1a", 0.2179, -0.0003, 0.2849], ["C", "1a", 0.2884, 0.7953, 0.2044], ["C", "1a", 0.3471, 0.0117, 0.4285], ["C", "1a", 0.6198, 0.7966, 0.6275], ["C", "1a", 0.7821, 0.547, 0.6664], ["C", "1a", 0.9226, 0.2027, 0.0817], ["H", "1a", 0.2402, 0.641, -0.0022], ["H", "1a", 0.4293, 0.6374, 0.2532], ["H", "1a", 0.4348, 0.8451, 0.7259], ["H", "1a", 0.4767, 0.3076, 0.6497], ["H", "1a", 0.7965, 0.9349, 0.5981], ["H", "1a", 0.7666, 0.1363, 0.8273], ["H", "1a", 0.7746, 0.358, 0.0346], ["H", "1a", 0.9395, 0.4918, 0.5605], ["H", "1a", 0.9313, 0.5573, 0.7547], ["H", "1a", 0.9771, 0.3589, 0.2854], ["O", "1a", 0.3443, 0.1998, 0.487], ["O", "1a", 0.472, 0.7947, 0.4907], ["O", "1a", 0.5579, 0.3647, 0.7353], ["O", "1a", 0.9058, 0.9895, 0.8623]], "relaxed_in": "r²SCAN+rVV10", "starting_structure": "a measured one from the Crystallography Open Database"}, "ground_state": {"method": "r²SCAN+rVV10", "program": "dft", "energy_above_hull_meV_per_atom": 188, "magnetic_order": "none"}, "notes_on_the_results": {"notes": ["Holes, whose edge lies at the zone-boundary point k = (0.5, 0, 0.5): 1.72 mₑ along a, 31.4 at 14° from [011] and 51 at 22° from the normal to the ac plane, with a harmonic mean of 4.74. Their density-of-states mass, with all bands and valleys, is 7.59 mₑ. At the edge's own wavevector, the next band lies 1.33 eV lower. Among the states within 0.1 eV of the edge, that vertical distance falls to about 0.97 eV.", "The remaining notes are on the crystal's structure and ground state.", "Its volume ends 7% smaller than in the measured structure from which it began. The calculation leaves out thermal and zero-point expansion."], "on_the_method": {"known_error": "We have no test on crystals of molecules or on bands as narrow as its electrons' and holes', whose masses depend strongly on the functional, and whose real carriers often hop as small polarons."}}, "run_times": {"this_property": ["r²SCAN+rVV10 single point with band energies, 5 runs (23 atoms, 60 k-points): from 9 s (bands at 55 k-points) to 19 s (bands at 320 k-points) on 16 vCPUs (AMD EPYC), summing to 72 s.", "BoltzTraP2, band interpolation and Boltzmann transport (23 atoms, 2 bands, 459 irreducible k-points): 7 s on 4 vCPUs (AMD EPYC).", "Together these used 20 vCPU-minutes."]}}